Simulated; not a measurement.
{"formula": "ZrW2O8", "space_group": "P2_13", "property": "Seebeck coefficient against doping and temperature", "of": {"carriers": "holes"}, "method": {"name": "Boltzmann equation at a constant relaxation time, on HSE06's bands with spin–orbit coupling, as our own script fitted them to its levels and r²SCAN's", "program": "The DFT code and BoltzTraP2 26.3.1", "known_error": "In our only tests with gaps over 1 eV in r²SCAN, on three oxides and TiCoSb, whose gaps reach 2.2 eV, it fell short of all 14 measured coefficients, typically by a third. Our checks add no k-points between the lines that a note describes, so a value can occasionally be off by several times what they show, above all where many bands cross near an edge, as in a supercell."}, "notes": ["Each mass is that of one parabolic band with as many holes and the same conductivity or Seebeck coefficient.", "While one sign of carrier conducts, the coefficient depends on how the relaxation time changes with energy, and not on its length. The second set of values has scattering in proportion to the density of states, which in doped crystals missed measurements by more, nearly always falling short, and sometimes had the wrong sign.", "Doping only moves the Fermi level in the static crystal's bands, which is crude at 10²¹ per cm³. Phonon drag and polarons are left out, and whether the crystal can be so doped or so heated isn't calculated.", "The remaining notes are on the crystal's structure and ground state.", "In a wide-gap oxide of Ti, V, Nb, Ta, Mo or W, the gap in r²SCAN is typically 0 to 15% below the measured edge of absorption, by our tests."], "caution": "Some of these results are doubtful; see the notes after them.", "values": {"net_doping_per_cm3": [1e+18, 1e+19, 1e+20, 1e+21], "seebeck_coefficient_microvolt_per_K": {"300 K": [755, 556, 358, 164], "600 K": [798, 599, 401, 200], "900 K": [816, 617, 419, 217]}, "seebeck_coefficient_with_scattering_by_density_of_states_microvolt_per_K": {"300 K": [719, 520, 324, 142], "600 K": [796, 597, 399, 204], "900 K": [824, 626, 427, 228]}, "conductivity_over_relaxation_time_1e18_per_ohm_m_s": {"300 K": [0.0041, 0.041, 0.4, 3.5], "600 K": [0.0026, 0.026, 0.26, 2.4], "900 K": [0.0019, 0.019, 0.19, 1.7]}, "fermi_level_below_the_valence_band_top_eV": {"300 K": [-0.17, -0.12, -0.05, 0.01], "600 K": [-0.4, -0.28, -0.16, -0.03], "900 K": [-0.64, -0.46, -0.28, -0.09]}, "conductivity_mass_in_electron_masses": {"300 K": [6.9, 6.9, 7.0, 8.0], "600 K": [11, 11, 11, 12], "900 K": [15, 15, 15, 16]}, "seebeck_mass_in_electron_masses": {"300 K": [7.6, 7.6, 7.5, 7.0], "600 K": [5.3, 5.3, 5.2, 4.8], "900 K": [4.0, 4.0, 4.0, 3.7]}, "highest_power_factor_over_relaxation_time_1e10_W_per_m_K2_s": {"300 K": 9.7, "600 K": 9.4, "900 K": 8.2}, "doping_at_that_power_factor_per_cm3": {"300 K": 8e+20, "600 K": 1e+21, "900 K": 1e+21}, "seebeck_coefficient_at_that_power_factor_microvolt_per_K": {"300 K": 186, "600 K": 200, "900 K": 217}, "gap_of_these_bands_eV": 5.16}, "structure": {"cell": {"a": 9.21}, "sites": [["Zr", "4a", 0.2516, 0.2516, 0.2516], ["W", "4a", 0.5914, 0.5914, 0.5914], ["W", "4a", 0.8497, 0.8497, 0.8497], ["O", "4a", 0.484, 0.484, 0.484], ["O", "4a", 0.7409, 0.7409, 0.7409], ["O", "12b", 0.036, 0.8064, 0.8166], ["O", "12b", 0.0442, 0.3036, 0.188]], "relaxed_in": "r²SCAN", "starting_structure": "a measured one from the Crystallography Open Database"}, "ground_state": {"method": "r²SCAN", "program": "dft", "energy_above_hull_meV_per_atom": 47, "magnetic_order": "none"}, "notes_on_the_results": {"notes": ["The holes are so heavy that they may hop rather than move in bands, which the calculation assumes.", "The bands are r²SCAN's, corrected by a fit to HSE06's own levels at 34 k-points. Near the edges the fit misses a point that is left out of it by about 2 meV, on average.", "The bands have a gap of 5.16 eV, against a gap of 4.13 eV in r²SCAN with spin–orbit coupling.", "Within 0.3 eV of their top, the valence bands have maxima at R (one valley, shared by 4 bands), at Γ (one valley, 0.17 eV lower), at X (3 valleys, shared by 3 bands of one spin, 0.22 eV lower) and at X (one valley, 0.29 eV lower). Valleys with a barrier of under 15 meV between them count as one. Where the coupling parts the spins, a valley that is named for a point may lie beside it. Where two bands cross, the interpolation can make the crossing look like a valley.", "The sums count the calculated bands' states within 1.2 eV of the band edges, with BoltzTraP2's limit on the Fermi function's argument (fd._FD_XMAX) set to 60. For the second set, our script finds the mean squared velocity at each energy in bins of 0.005 meV, on up to eight randomly shifted k-meshes.", "BoltzTraP2 interpolated the bands from 129 k-points that symmetry leaves distinct, and misses further points near the edges by about 1 meV. The crystal's lattice planes lie up to 9.2 Å apart, so each k-point near a band edge was put on a line of 12 across the zone, at right angles to those planes. As a check, the sums were repeated with lines of half as many, with other random shifts. That changes the given tables of Seebeck coefficients and conductivities by 1% or less, with a coefficient's size taken as at least 86 μV/K and at most 500.", "The highest power factor is sought among the dopings of 10¹⁷ to 10²¹ per cm³ that give the coefficient the carriers' own sign, and leave the Fermi level within 0.5 eV of the gap. At 600 and 900 K it is still rising at one of those limits.", "The remaining notes are on the crystal's structure and ground state.", "Another structure of this formula, one built by analogy with a form of ZrMo₂O₈, in space group C2/m, lies 5 meV per atom below the crystal."]}, "run_times": {"this_property": ["r²SCAN+SOC single point with band energies, 5 runs (44 atoms, 3×3×3 k-mesh): from 35 s (bands at 4 k-points) to 2.1 min (bands at 27 k-points) on 16 vCPUs (AMD EPYC), summing to 5.9 min.", "Gaussian-process model of a hybrid's correction to the bands, 3 runs: 1 to 2 s each on 4 vCPUs (AMD EPYC), summing to 5 s.", "HSE06+SOC single point with band energies, 5 runs (44 atoms, 2×2×2 k-mesh, bands at 6 k-points, light settings): 13 to 23 min each on 8 vCPUs (AMD EPYC), summing to 90 min.", "r²SCAN+SOC single point with band energies, 3 runs (44 atoms, 3×3×3 k-mesh): from 4.7 min (bands at 31 k-points) to 6.3 min (bands at 30 k-points) on 16 vCPUs (Intel Xeon), summing to 16 min.", "BoltzTraP2, band interpolation and Boltzmann transport, 2 runs (44 atoms, 88 bands): 43 s (74 irreducible k-points) and 62 s (129 irreducible k-points) on 4 vCPUs (AMD EPYC).", "BoltzTraP2, band interpolation and search for valleys (44 atoms, 88 bands, 43 irreducible k-points): 4 s on 4 vCPUs (AMD EPYC).", "Together these used 18 vCPU-hours."]}}